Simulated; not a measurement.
{"formula": "Ag3Sc3ZrS8", "space_group": "R-3m", "property": "Seebeck coefficient against doping and temperature", "of": {"carriers": "electrons"}, "method": {"name": "Boltzmann equation at a constant relaxation time, on r²SCAN's bands with spin–orbit coupling", "program": "The DFT code and BoltzTraP2 26.3.1", "known_error": "In our only tests with gaps over 1 eV in r²SCAN, on three oxides and TiCoSb, whose gaps reach 2.2 eV, it fell short of all 14 measured coefficients, typically by a third."}, "notes": ["BoltzTraP2 interpolated the bands from 271 k-points that symmetry leaves distinct, and misses further points near the edges by about 1 meV.", "Each mass is that of one parabolic band with as many electrons and the same conductivity or Seebeck coefficient.", "The values without an axis are for grains of all orientations side by side.", "While one sign of carrier conducts, the coefficient depends on how the relaxation time changes with energy, and not on its length. The second set of values has scattering in proportion to the density of states, which in doped crystals missed measurements by more, nearly always falling short, and sometimes had the wrong sign.", "Doping only moves the Fermi level in the static crystal's bands, which is crude at 10²¹ per cm³. Phonon drag and polarons are left out, and whether the crystal can be so doped or so heated isn't calculated.", "The remaining notes are on the crystal's structure and ground state.", "r²SCAN puts Cu's and Ag's filled d levels too high, so such a compound's gap is typically 0.6 to 1.1 eV too narrow, and can close."], "caution": "Some of these results are doubtful; see the notes after them.", "structure": {"cell": {"a": 7.498, "c": 19.042}, "sites": [["Ag", "9d", 0.5, 0, 0.5], ["Sc", "9e", 0.5, 0, 0], ["Zr", "3a", 0, 0, 0], ["S", "6c", 0, 0, 0.2582], ["S", "18h", 0.1661, 0.8339, 0.0746]], "relaxed_in": "r²SCAN", "starting_structure": "a calculated one from the Alexandria database"}, "values": {"net_doping_per_cm3": [1e+18, 1e+19, 1e+20, 1e+21], "seebeck_coefficient_microvolt_per_K": {"300 K": [-603, -407, -227, -107], "600 K": [-736, -538, -344, -170], "900 K": [-780, -592, -395, -204]}, "seebeck_coefficient_with_scattering_by_density_of_states_microvolt_per_K": {"300 K": [-497, -302, -130, -46], "600 K": [-632, -434, -245, -111], "900 K": [-704, -519, -325, -162]}, "seebeck_coefficient_by_axis_microvolt_per_K": {"a": {"300 K": [-613, -417, -237, -112], "600 K": [-746, -548, -353, -176], "900 K": [-790, -599, -401, -209]}, "c": {"300 K": [-566, -369, -185, -65], "600 K": [-676, -478, -284, -117], "900 K": [-697, -534, -338, -153]}}, "conductivity_over_relaxation_time_1e18_per_ohm_m_s": {"300 K": [0.023, 0.23, 2.2, 19], "600 K": [0.02, 0.2, 2.0, 18], "900 K": [0.018, 0.18, 1.8, 17]}, "conductivity_over_relaxation_time_by_axis_1e18_per_ohm_m_s": {"a": {"300 K": [0.027, 0.27, 2.7, 26], "600 K": [0.026, 0.26, 2.6, 25], "900 K": [0.025, 0.24, 2.4, 24]}, "c": {"300 K": [0.014, 0.14, 1.2, 6.5], "600 K": [0.0081, 0.08, 0.76, 5.3], "900 K": [0.0056, 0.055, 0.54, 4.3]}}, "undoped_seebeck_coefficient_microvolt_per_K": {"900 K": 273}, "undoped_seebeck_coefficient_with_scattering_by_density_of_states_microvolt_per_K": {"900 K": 362}, "undoped_seebeck_coefficient_by_axis_microvolt_per_K": {"a": {"900 K": 102}, "c": {"900 K": 732}}, "undoped_conductivity_over_relaxation_time_1e18_per_ohm_m_s": {"900 K": 0.0027}, "undoped_conductivity_over_relaxation_time_by_axis_1e18_per_ohm_m_s": {"a": {"900 K": 0.003}, "c": {"900 K": 0.0022}}, "undoped_carriers_of_each_sign_per_cm3": {"900 K": 5.3e+16}, "fermi_level_above_the_conduction_band_bottom_eV": {"300 K": [-0.1, -0.04, 0.02, 0.13], "600 K": [-0.29, -0.17, -0.05, 0.1], "900 K": [-0.5, -0.32, -0.14, 0.06]}, "conductivity_mass_in_electron_masses": {"300 K": [1.2, 1.2, 1.3, 1.5], "600 K": [1.4, 1.4, 1.4, 1.5], "900 K": [1.6, 1.6, 1.6, 1.6]}, "seebeck_mass_in_electron_masses": {"300 K": [2.3, 2.4, 2.6, 3.9], "600 K": [3.3, 3.3, 3.4, 3.7], "900 K": [3.3, 3.3, 3.3, 3.3]}, "highest_power_factor_over_relaxation_time_1e10_W_per_m_K2_s": {"300 K": 22, "600 K": 53, "900 K": 72}, "doping_at_that_power_factor_per_cm3": {"300 K": 1e+21, "600 K": 1e+21, "900 K": 1e+21}, "seebeck_coefficient_at_that_power_factor_microvolt_per_K": {"300 K": -107, "600 K": -170, "900 K": -204}, "gap_of_these_bands_eV": 1.47}, "ground_state": {"method": "r²SCAN", "program": "dft", "energy_above_hull_meV_per_atom": 42, "magnetic_order": "none"}, "notes_on_the_results": {"notes": ["The undoped crystal's own electrons and holes change the coefficient by 10 μV/K or more up to 10¹⁸ per cm³ at 900 K, and the second set's often at heavier doping and lower temperature too. Those values hang on the gap, and on giving electrons and holes the same relaxation time. r²SCAN usually makes a gap too narrow. HSE06 gives these bands a gap of 2.13 eV.", "The bands have a gap of 1.47 eV, against a gap of 1.49 eV without spin–orbit coupling.", "Within 0.3 eV of their bottom, the conduction bands have minima at Γ (one valley, shared by 2 bands) and at Γ (one valley, 0.13 eV higher).", "The undoped values hang on the gap, and the coefficient above all on the assumption that electrons and holes have the same relaxation time. At 900 K they hold only for a perfect crystal, since a real one's defects can outnumber so few carriers. At 300 and 600 K the gap is too wide for the sums to give them.", "The highest power factor is sought among the dopings of 10¹⁷ to 10²¹ per cm³ that give the coefficient the carriers' own sign, and leave the Fermi level within 0.5 eV of the gap. At 300, 600 and 900 K it is still rising at one of those limits."]}, "run_times": {"this_property": ["r²SCAN+SOC single point with band energies, 3 runs (15 atoms, 3×3×3 k-mesh): from 19 s (bands at 19 k-points) to 67 s (bands at 168 k-points) on 16 vCPUs (Intel Xeon), summing to 2.3 min.", "BoltzTraP2, band interpolation and Boltzmann transport (15 atoms, 14 bands, 271 irreducible k-points): 5 s on 4 vCPUs (AMD EPYC).", "BoltzTraP2, band interpolation and search for valleys (15 atoms, 14 bands, 271 irreducible k-points): 3 s on 4 vCPUs (AMD EPYC).", "Together these used 38 vCPU-minutes."]}}